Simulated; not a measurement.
{"formula": "Hf4TiN5", "space_group": "I4/m", "property": "magnetic ground state among collinear orders", "method": {"name": "r²SCAN", "program": "dft", "known_error": "On metals with no moment on V to Ni or in an f shell in our tests, it told rightly whether a magnet has a net moment or is an antiferromagnet in 4 of 7, gave moments to 7 of 18 that have no magnetic order, and made weak magnets' moments several times too large. Its competing phases and elements may have used one too. Put on one zero, their energies agreed within 0.13 meV per atom in nine of ten, but about one magnetic run in fifty ended in another state."}, "notes": ["The moments are spins alone, and a site's is that within a sphere whose radius is about 0.4 of its atom's shortest bond.", "The values with spin–orbit coupling rest on a further run, with no atom moved and the spins started along c. All the others leave it out."], "caution": "Some of these results are doubtful; see the notes after them.", "structure": {"cell": {"a": 7.09, "c": 4.479}, "sites": [["Hf", "8h", 0.2015, 0.3961, 0], ["Ti", "2a", 0, 0, 0], ["N", "2b", 0, 0, 0.5], ["N", "8h", 0.0994, 0.6994, 0]], "relaxed_in": "r²SCAN", "starting_structure": "a calculated one from the Alexandria database"}, "values": {"magnetic_order": "ferromagnetic", "kind_of_order_is_decided_in_this_method": true, "net_moment_μB_per_formula_unit": 0.41, "magnetisation_T": 0.042, "site_moments_μB": {"Ti": 0.33}, "spin_polarisation_at_fermi_level_percent": -8, "with_spin_orbit": {"sizes_of_spin_moments_μB": {"Ti": 0.28}, "net_spin_moment_μB_per_formula_unit": 0.3}, "without_it_on_the_same_k_points": {"sizes_of_spin_moments_μB": {"Ti": 0.28}, "net_spin_moment_μB_per_formula_unit": 0.3}, "list_of_orders": [{"order": "parallel spins", "energy_meV_per_magnetic_atom": 0}, {"order": "no moments", "energy_meV_per_magnetic_atom": 5.5}, {"order": "spins opposed in all of the Ti–Ti pairs at 4.48 Å", "energy_meV_per_magnetic_atom": 13.1}, {"order": "spins opposed in half of the Ti–Ti pairs at 4.48 Å (0.2 μB on Ti)", "energy_meV_per_magnetic_atom": 16.7}]}, "ground_state": {"method": "r²SCAN", "program": "dft", "energy_above_hull_meV_per_atom": 37}, "notes_on_the_results": {"notes": ["By their coarse meshes of k-points, the list's energies can be several meV off.", "The polarisation is averaged over about 0.1 eV, and is negative since it favours the minority spin.", "The pairs that N bridges at over 140° are Ti–N–Ti at 4.48 Å (180°). DFT often gives a metal weak moments that the real one lacks, so this one's may not be real.", "This is the lowest state found from eight collinear starts. The list's distances and energies, per Ti, are from rougher runs with fewer k-points, on the structure relaxed from parallel spins. With the two compared states relaxed and with the full k-points, the best other state lies 4.1 meV per Ti higher.", "Its states at the Fermi level have no value with spin–orbit coupling, since the ground state and the further runs with it and without it don't all have the same net moment, which may or may not be the coupling's doing."]}}